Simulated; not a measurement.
{"fragment": "Mo((CH3)3CN)2Cl2", "formula": "MoC8H18N2Cl2", "covered_by": "C2H5*, 6 in the cell, or 3.4 a nm²", "face": "Mo(110)", "about": "Part of a network of reactions for the thermal atomic layer deposition of Mo on itself. The slab was cut from the crystal at rev-vdW-DF2's lattice (a = 3.149 Å), and is 6.7 Å thick, with its lowest 50% of atoms held. In rev-vdW-DF2's tests of this slab with Cl, CO and an adatom, a finer k-mesh than the energies' moved an energy of adsorption by up to 0.03 eV (1.5%), a wider cell (where the site was the same) by 0.02 eV (0.8%), and more held layers by 0.02 eV (0.9%), where the percentages are of those energies' mean size. ", "method": "Plane-wave PAW DFT in our DFT code. rev-vdW-DF2 made the structures and vibrations, from starts that learned potentials proposed, and r²SCAN+rVV10, optB88-vdW and RPBE are single points on those structures. optB88-vdW is close kin to rev-vdW-DF2, so their agreement shows little. RPBE has no dispersion, so it binds large fragments too weakly, to the slab and to each other. A star marks what is adsorbed. Energies are electronic, with no zero-point energy unless they say so. PET-MAD ran with D3 dispersion. The slab is Mo100, with its lowest 50 atoms held, in a cell of 1.75 nm² by 25 Å, with a dipole correction. Its k-mesh is 2×2 shifted for structures and 3×3 for energies, which are extrapolated from a Gaussian smearing of 0.2 eV. Each energy had a search for lower electronic states. rev-vdW-DF2's also tested for a magnet, and the other methods have spin only where it found one. In a bond or a structure the slab's atoms are marked (s) and the layer's (l), and z is from the slab's highest atom under the layer alone. Atoms count as bonded within 1.22 times the sum of their covalent radii plus 0.1 Å, and hollows of different stacking aren't told apart. Wavenumbers are with the slab held still, so by the reduced mass the stretch of a bond to one of its atoms is too low, by up to about half where that atom is much the lighter. The layer is held still too, so the stretch of a heavy atom's bond to one of its light atoms can be several times too low. The layer's copies are spectators, and whatever the equation names is added to them. Every structure has that same count, which stay whole on the slab but are arranged anew, and its energy is taken against the layer alone, as its own search arranged it, which needn't be the lowest way. What is added can squeeze the spectators into the rest of a small cell, which can cost more than on a wide face at this coverage. Only a metal atom that is added, bare or in a complex, may bond to spectators, and not if one of its ligands is their like. Any other bond to one counts as another species, and so as another step. Whether such a layer would form, or last at a process's temperature, isn't tested here.", "the_layer_alone_in_rev-vdW-DF2": {"copies_by_their_bonds": {"C to 1 Mo; C to 3 Mo; H to 1 Mo": 3, "C to 1 Mo; C to 3 Mo; H to 1 Mo (×2)": 2, "C to 1 Mo; C to 3 Mo; H to 1 Mo (×3)": 1}}, "known_errors": ["Against 9 binding energies of H, O and small molecules on Ru, Rh and Ir, derived from measurements, the mean absolute error was 0.33 eV (29% of the mean size) in rev-vdW-DF2, 0.49 (43%) in r²SCAN+rVV10, 0.33 (29%) in optB88-vdW and 0.29 (25%) in RPBE. In rev-vdW-DF2, all of them were too strong. RPBE's error is mostly that of NH₃ and two alkanes, which it binds too weakly or not at all. In rev-vdW-DF2, 7 differences between them of over 0.2 eV (0.61 on average) were 25% off, and 100% had the right sign. So rev-vdW-DF2 missed our pass mark (0.2 eV and 25%, with differences under 50% off and 85% right in sign). Trends between faces are barely tested. No measured case had a halogen, a precursor or a large ligand, or was on Mo or a compound.", "In all 26 whole reactions that were checked against tabulated enthalpies (of metal halides, carbonyls and RuO₄), all four methods put the way from the gaseous precursor to the film too far uphill, by a mean 1.6 to 1.9 eV a molecule (47% to 57% of the mean size). Their spread doesn't show this error, and how it's shared among the steps is unknown.", "That check is of clean faces. Among spectators only two values were checked, water's binding among O on Ru and CO's barrier to burning among O on Rh (with 0.44 of a layer, against the measured 0.5), and the mean absolute error was 0.18 eV (20% of the mean size) in rev-vdW-DF2, 0.33 (37%) in r²SCAN+rVV10, 0.18 (21%) in optB88-vdW and 0.27 (30%) in RPBE. These are too few for a pass.", "A lower arrangement may exist. A fragment that is no step's reactant has seldom had such a start.", "Of 161 random states and tops on covered faces, a search twice as long from another seed found one lower by over 0.1 eV for 29 (18%), by 1.12 eV at most, and only a higher one for 25. It found one for 1 of the 2 that had none.", "In 14 random cases with no spin in the narrower cells, VASP's r²SCAN+rVV10 gave the saddles' heights over their two ends within 0.008 eV of this program's on average (1.0% of their mean size), and 0.04 eV at worst."], "search": "The learned potential PET-MAD relaxed 56 starts, and then 64 changes to the lowest. The starts brought the free molecule down onto the layer or into a hole in it, or took its poses from the clean face, so a lower form may lie behind a barrier. One more had DFT's state on the clean face, held while the spectators settled. Some were set aside, as it broke up (7 starts). Another learned potential relaxed the lowest again. DFT relaxed 5 of the proposed structures.", "reaction": "Mo((CH3)3CN)2Cl2(g) → Mo((CH3)3CN)2Cl2*", "its_energy_eV": {"covered": {"rev-vdW-DF2": -3.99, "r²SCAN+rVV10": -4.51, "optB88-vdW": -4.26, "RPBE": -0.08, "range": "4.43 eV, 138% of their mean size (0.52 eV without RPBE)", "signs": "agree"}, "clean": {"rev-vdW-DF2": -5.53, "r²SCAN+rVV10": -6.12, "optB88-vdW": -5.54, "RPBE": -2.32}}, "rise_from_the_clean_face_eV": {"rev-vdW-DF2": 1.54, "r²SCAN+rVV10": 1.62, "optB88-vdW": 1.28, "RPBE": 2.24, "range": "0.96 eV, 57% of their mean size (0.34 eV without RPBE)", "signs": "agree"}, "entrance": "PET-MAD pressed the molecule through the layer onto the slab and lifted it off in several ways, and DFT relaxed only the highest point of the lowest one or two, with the height of its centre held and springs that keep its bonds from stretching far, which can raise it. A point whose layer then moved by over 0.8 Å is passed over, so the easiest way in may be lower. It lay 4.0 Å from the slab, and at -0.46 eV against the free molecule in rev-vdW-DF2. So no clear barrier over the gas was seen, but the potential may hide one further in.", "in_rev-vdW-DF2": {"bonded": "Mo to 3 Mo; N to 1 Mo (×2); Cl to 2 Mo (×2)", "bonded_on_the_clean_face": "Mo to 3 Mo; N to 1 Mo (×2); Cl to 3 Mo (×2)", "bonds_to_the_slab_Å": {"Mo1–Mo(s)": [2.51, 2.69, 2.82], "N15–Mo(s)": [2.01], "N29–Mo(s)": [2.02], "Cl30–Mo(s)": [2.61, 2.84], "Cl31–Mo(s)": [2.61, 2.62]}, "own_bonds_Å": {"C2–C6": 1.53, "C6–C7": 1.54, "C6–C11": 1.53, "Mo1–N15": 1.95, "C6–N15": 1.47, "C16–C20": 1.53, "C20–C21": 1.54, "C20–C25": 1.54, "Mo1–N29": 1.95, "C20–N29": 1.49, "Mo1–Cl30": 2.59, "Mo1–Cl31": 2.85}, "bader_charge_e": -1.9, "bader_charges_e": {"Mo1": 1.08, "C2": 0.02, "C6": 0.37, "C7": 0.01, "C11": -0.03, "N15": -1.14, "C16": 0.02, "C20": 0.36, "C21": 0.02, "C25": 0.0, "N29": -1.13, "Cl30": -0.64, "Cl31": -0.65}, "work_function_eV": {"the_layer_alone": 3.22, "with_it": 3.1}, "wavenumbers_cm-1": "67 71 80 86 100 113 115 124 127 141 164 173 185 191 199 203 212 218 222 248 253 263 282 285 297 306 357 375 382 396 424 482 493 505 519 595 630 771 788 877 889 891 903 920 931 935 961 984 998 1006 1017 1145 1153 1187 1189 1198 1200 1276 1331 1332 1334 1354 1362 1395 1405 1409 1416 1424 1428 1431 1440 1443 1443 1454 1467 2647 2852 2906 2932 2936 2937 2942 2960 2972 2984 2999 3000 3005 3015 3023 3032 3034 3038", "to_the_nearest_spectators_Å": ["H18–H(l) 1.93", "H13–H(l) 2.05", "H18–H(l) 2.07"], "structure_Å": "Mo1 0.00 0.00 2.09; C2 -3.86 -0.43 3.46; H3 -4.42 -0.28 2.52; H4 -4.53 -0.91 4.19; H5 -3.56 0.55 3.84; C6 -2.64 -1.31 3.19; C7 -1.82 -1.45 4.48; H8 -2.43 -1.91 5.28; H9 -0.93 -2.08 4.33; H10 -1.50 -0.46 4.85; C11 -3.13 -2.69 2.76; H12 -3.60 -3.23 3.60; H13 -2.31 -3.31 2.36; H14 -3.95 -2.57 2.00; N15 -1.82 -0.70 2.12; C16 0.95 3.82 3.68; H17 0.99 4.22 4.71; H18 0.50 4.58 3.03; H19 1.98 3.64 3.34; C20 0.14 2.53 3.65; C21 -1.29 2.81 4.14; H22 -1.88 1.88 4.16; H23 -1.26 3.23 5.16; H24 -1.80 3.52 3.48; C25 0.82 1.53 4.62; H26 0.33 0.54 4.60; H27 0.74 1.90 5.65; H28 1.88 1.40 4.37; N29 0.08 1.93 2.29; Cl30 2.58 -0.20 2.23; Cl31 0.57 -2.79 2.11; Mo(s) -1.76 -0.51 0.12; Mo(s) 0.13 2.16 0.28; Mo(s) 1.06 -0.40 -0.16; Mo(s) 3.71 -0.45 -0.11; Mo(s) -0.80 -3.02 -0.11; Mo(s) 1.92 -3.07 -0.12; H(l) -1.12 4.96 2.05; H(l) -2.36 -5.18 3.21; H(l) 2.05 5.40 1.91"}, "doubts": ["Some of these results are doubtful; see the notes after them."], "notes_on_the_results": {"doubts": ["On PET-MAD 7 of 56 starts of Mo((CH3)3CN)2Cl2* broke up, so it may split where it reaches the slab, as most of those starts put it in a ready hole in the layer. Its state is only the lowest that stayed whole.", "In rev-vdW-DF2 1 of 5 starts of Mo((CH3)3CN)2Cl2* on the clean face didn't stay as they were. The lowest of those became Mo((CH3)3CN)2Cl* + Cl*, 0.01 eV below the given state, which may be short-lived.", "On PET-MAD 58 of 112 starts of Mo((CH3)3CN)2Cl2* on the clean face broke up, so it may split as it lands. Its state is only the lowest that stayed whole."]}, "run_times": ["a search for a fragment's layers with the learned potential PET-MAD (233 atoms): 8,988 s on 16 vCPUs (AMD EPYC).", "anneals by molecular dynamics, and relaxations with a learned potential, and not DFT (142 atoms): 58 s on one shared H100.", "relaxations with a learned potential, and not DFT, 2 runs (142 to 173 atoms): 1 to 2 s each on one shared H100.", "rev-vdW-DF2 relaxation of a slab in our DFT code, 9 runs (142 to 173 atoms): 191 to 1,711 s each on 16 vCPUs (AMD EPYC, Intel Xeon).", "rev-vdW-DF2 single point on a slab in our DFT code, with a search for lower electronic states, 3 runs (142 atoms): 86 to 806 s each on 16 vCPUs (AMD EPYC, Intel Xeon).", "a search for a fragment's poses with the learned potential PET-MAD (131 atoms): 2,173 s on 16 vCPUs (AMD EPYC).", "a search for a fragment's poses among spectators with the learned potential PET-MAD (173 atoms): 2,877 s on 16 vCPUs (Intel Xeon).", "a search for spectators' places around a held fragment with the learned potential PET-MAD (173 atoms): 303 s on 16 vCPUs (Intel Xeon).", "r²SCAN+rVV10 single point on a slab in our DFT code, with a search for lower electronic states, 4 runs (142 to 173 atoms): 381 to 955 s each on 16 vCPUs (AMD EPYC, Intel Xeon).", "optB88-vdW single point on a slab in our DFT code, with a search for lower electronic states, 4 runs (142 to 173 atoms): 124 to 321 s each on 16 vCPUs (AMD EPYC, Intel Xeon).", "RPBE single point on a slab in our DFT code, with a search for lower electronic states, 4 runs (142 to 173 atoms): 85 to 215 s each on 16 vCPUs (AMD EPYC, Intel Xeon).", "a run of our DFT code that needed more memory, 3 runs (142 to 173 atoms): 218 to 326 s each on 16 vCPUs (AMD EPYC, Intel Xeon).", "rev-vdW-DF2 single point on a slab in our DFT code, with a search for lower electronic states, 3 runs (142 to 173 atoms): 263 to 478 s each on 32 vCPUs (AMD EPYC).", "rev-vdW-DF2 force constants of an adsorbate by finite differences in our DFT code, 6 runs (173 atoms): 1,122 to 2,138 s each on 16 vCPUs (AMD EPYC, Intel Xeon).", "rev-vdW-DF2 relaxation with a molecule's height held in our DFT code, with the learned potential PET-MAD choosing the steps, 2 runs (173 atoms): 831 to 837 s each on 16 vCPUs (AMD EPYC)."]}